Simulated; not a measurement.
{"material": "amorphous Co₆₉B₃₁", "nominal_atomic_percent": {"B": 31.0, "Co": 69.0}, "how_its_cells_were_made": "The learned potential PET-OMat-S 1.0 cooled 4 melts of about 100 atoms (starting temperature 2500 to 2700 K) at 68 to 73 K/ps, with its pressure corrected to DFT's, to 45% of their starting temperature, and then to 300 K in a few ps. VASP, in r²SCAN at one k-point, with collinear spin from a ferromagnetic start, then relaxed each glass's atoms and volume at 0 K. So fast a quench leaves more disorder than a real glass has, and the composition may really crystallise or unmix.", "cell": "Number 2 of 4. One cell's values scatter about the glass's.", "atoms_in_the_cell": {"B": 31, "Co": 69}, "structure": {"method": "A learned potential's quench, relaxed in r²SCAN by VASP.", "cubic_cell_side_angstrom": 9.688, "positions_angstrom": {"B": [[6.97, 8.43, 2.26], [7.16, 1.82, 7.36], [2.66, 2.35, 4.67], [1.71, 7.3, 5.65], [4.6, 7.12, 1.26], [2.92, 7.97, 8.5], [0.29, 3.48, 0.86], [8.32, 3.85, 1.02], [6.84, 8.26, 5.77], [4.63, 5.13, 3.57], [0.04, 7.81, 3.15], [7.65, 5.62, 0.03], [3.86, 1.72, 6.68], [0.26, 1.13, 5.08], [3.45, 3.08, 1.27], [1.99, 0.61, 4.26], [0.48, 0.3, 1.1], [1.69, 5.12, 3.06], [7.69, 5.55, 3.16], [4.93, 1.07, 3.2], [6.1, 9.22, 0.86], [6.81, 2.7, 1.08], [4.57, 1.01, 8.4], [4.69, 8.61, 5.78], [8.33, 1.36, 8.72], [0.25, 3.75, 6.31], [0.14, 6.69, 8.03], [8.14, 1.32, 3.51], [6.59, 8.66, 8.85], [0.03, 0.03, 6.53], [1.36, 3.29, 2.44]], "Co": [[9.11, 2.0, 6.95], [2.85, 2.01, 8.48], [7.0, 6.08, 6.22], [5.12, 6.79, 4.96], [1.17, 5.56, 6.55], [8.73, 2.69, 4.85], [5.29, 2.78, 7.52], [4.63, 8.79, 9.33], [7.65, 3.3, 8.87], [8.76, 1.81, 0.93], [3.56, 9.44, 7.25], [3.17, 3.89, 3.16], [0.74, 8.86, 4.78], [1.26, 8.29, 7.37], [2.53, 3.51, 6.49], [4.32, 1.21, 0.84], [4.75, 5.09, 6.6], [7.08, 3.65, 6.33], [9.49, 4.71, 2.49], [0.91, 3.5, 8.4], [2.42, 9.6, 0.06], [1.66, 9.01, 2.41], [0.45, 8.0, 0.03], [8.15, 9.17, 0.35], [7.7, 3.17, 2.88], [5.89, 9.05, 4.1], [2.01, 4.57, 0.96], [0.49, 0.67, 8.65], [3.42, 4.32, 8.58], [6.35, 4.57, 4.26], [8.72, 4.96, 7.46], [6.4, 1.08, 9.2], [1.61, 2.03, 0.82], [1.02, 6.66, 1.85], [5.26, 2.99, 2.56], [4.34, 8.92, 2.25], [5.15, 3.24, 0.05], [6.35, 7.2, 0.49], [4.33, 6.41, 8.88], [0.76, 6.43, 4.23], [8.69, 5.07, 4.9], [7.93, 9.42, 7.53], [5.71, 7.72, 7.34], [2.8, 7.44, 0.76], [6.34, 1.85, 4.54], [7.98, 7.1, 8.43], [2.99, 5.44, 5.0], [9.02, 7.41, 6.22], [0.53, 1.6, 3.09], [3.28, 6.56, 2.92], [8.34, 6.87, 1.73], [8.1, 0.09, 5.14], [7.85, 7.44, 4.09], [3.11, 8.27, 4.49], [5.84, 0.5, 6.56], [5.88, 6.68, 2.79], [9.56, 5.36, 0.0], [1.14, 3.75, 4.48], [8.8, 9.37, 2.62], [1.82, 1.09, 6.38], [4.5, 3.26, 5.13], [6.21, 5.21, 8.39], [6.63, 0.91, 2.15], [3.97, 0.76, 4.94], [3.01, 1.55, 2.79], [1.94, 6.12, 8.71], [6.65, 4.83, 1.47], [3.38, 7.07, 6.72], [4.32, 5.11, 1.27]]}}, "density": {"method": "The volume that VASP's r²SCAN gave after the learned potential's quench.", "known_error": "Against 31 measured amorphous metals it was 3% high on average, and its root-mean-square error in a change was 9%.", "g_per_cm3": 8.04}}